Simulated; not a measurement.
{"formula": "Dy2O3", "space_group": "C2/m", "property": "a calculation that gave no result", "of": {"calculation": "a search for hops in a learned potential", "settings": {"ion": "Dy", "by": "interstitial"}}, "method": {"name": "a search for hops in a learned potential, for the crystal as relaxed in r²SCAN", "program": "UPET 0.3.1, and our DFT code"}, "notes": ["The remaining notes are on the crystal's structure and ground state.", "Dy is calculated as trivalent, with its 4f electrons held in the core, so their moment and levels are left out. Its PAW file is pslibrary's, regenerated with an added f projector that was set by agreement with VASP.", "The gap in r²SCAN is usually too narrow, but the 4f levels that are left out, above all Pr's and Tb's, can really lie inside a wide gap, and make the real one narrower still."], "caution": "The crystal's structure or ground state is in some doubt; see the notes after the results.", "structure": {"cell": {"a": 13.91, "b": 3.486, "c": 8.596, "beta": 100.07}, "sites": [["Dy", "4i", 0.135, 0, 0.487], ["Dy", "4i", 0.1907, 0, 0.1373], ["Dy", "4i", 0.4669, 0, 0.1869], ["O", "2a", 0, 0, 0], ["O", "4i", 0.0287, 0, 0.6564], ["O", "4i", 0.2941, 0, 0.3764], ["O", "4i", 0.3251, 0, 0.0299], ["O", "4i", 0.3721, 0, 0.7175]], "relaxed_in": "r²SCAN", "starting_structure": "a calculated one from the Open Quantum Materials Database"}, "ground_state": {"method": "r²SCAN", "program": "our DFT code", "energy_above_hull_meV_per_atom": 27, "magnetic_order_without_4f_moments": "none"}, "notes_on_the_results": {"notes": ["No barrier is given for interstitial Dy, since the search in the learned potential failed to reach the saddle of a hop that may decide the barrier. So DFT had no sound path to calculate. The search ran in the learned potential PET-OMat, in a supercell of 45 atoms that repeats every 8.6 Å, with the crystal's lattice held. The interstitial and its saddles were then relaxed again in a cell of 315 atoms (17.2 Å), whose energies are given. The potential has no notion of charge. The interstitial can rest in several forms. Form A is at (0.19, 0.00, 0.78), with 7 O at 2.27 to 2.62 Å and 6 Dy at 2.76 to 2.99 Å. Form B, which is 1.99 eV higher, is spread out, with 3 Dy atoms off their sites in place of 2, whose sites span 3.49 Å. Form C, which is 1.06 eV higher, is a pair of Dy atoms 2.80 Å apart that share one Dy1 site. Energies are counted from the interstitial's lowest form. The interstitial's lowest hops are one from form C to form C, in which 3 atoms move together, by 1.16, 1.16 and 0.95 Å, with its saddle at 1.08 eV; one from form C to form C, in which 3 atoms move together, by 1.47, 1.16 and 1.16 Å, at 1.15 eV; one from form C to form C, in which 3 atoms move together, by 1.75, 1.16 and 1.16 Å, at 1.20 eV; one from form A to form C, in which 3 atoms move, but not in step, by 2.55, 2.49 and 1.73 Å, at 1.48 eV in the smaller cell; one from form C to form B, in which 4 atoms move, but not in step, by 1.97, 1.73, 1.16 and 0.98 Å, at 1.99 eV in the smaller cell. A saddle that is given only for the smaller cell couldn't be followed into the larger. Of 40 candidate hops, 12 were followed to a saddle, and 3 of those proved to be several hops in a row. As the potential relaxes them, without DFT, the hops that it followed to a saddle cross the crystal along b at 1.48 eV, which is at best an upper limit. That figure doesn't count as a value. Halfway along, and roughly relaxed by the potential in the smaller cell, 2 hops whose saddles weren't reached lie at 0.17 eV (though its saddle is probably over 0.70) and 0.53 eV (though its saddle is probably over 0.70). The search broke down there, so that is no result. Their bands had their highest images at 36.78 eV and 10.45 eV when given up, which is no result either. Every barrier, place, length and energy here, but the perfect crystal's, comes from structures that the learned potential relaxed and DFT didn't. Fixed settings of the search for hops, unless a run says otherwise: BFGS relaxes the defect's forms to 0.015 eV/Å or for 150 steps, whichever comes first. Each hop is first relaxed halfway along, in up to 5 of the roomiest ways past the atoms in between. Only hops that may bear on a barrier, and a few more, get a band, by one of those ways. Another way gets one only if its middle lies below that band's top, so a lower way can be missed. A band starts with 5 to 9 images between its ends, and has springs of 1 eV/Å² and the improved tangent. FIRE moves it to 0.3 eV/Å or for 25 steps, and then, with its top image climbing and looser limits for the others, to 0.04 eV/Å or for 80 steps. A band that passes a resting place is split there. A top image that hasn't settled is then moved on its own, by BFGS. A hop is given up if its ends relax to other places, if over 0.12 eV/Å is left on its top image, or if an atom jumps over 2.2 Å between images. In a larger cell BFGS relaxes each form and saddle to 0.01 eV/Å or for 110 steps, with a saddle kept from moving along its band. Any band still running 120 minutes into the search is stopped, and so is any relaxation at 180 minutes. Within one search, any second potential only recalculates the energies, with no atom moved, and its figures aren't given here.", "The remaining notes are on the crystal's structure and ground state.", "The crystal lies 27 meV per atom above another structure of this formula, one from the Materials Project in space group Ia-3."]}, "run_times": {"this_calculation": ["The learned potential PET-OMat, relaxations and nudged elastic bands for an interstitial's hops, then single points of the smaller cell in MACE-MPA-0 (46 atoms, at least 12 paths, minima and saddles relaxed again with 316 atoms): 30 min on 16 vCPUs (Intel Xeon)."]}}